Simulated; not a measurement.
{"formula": "ScInO3", "space_group": "R-3", "property": "phonon spectrum", "method": {"name": "harmonic phonons by finite displacements in r²SCAN", "program": "The DFT code for the forces and phonopy 4.13 for the interpolation, with our own scripts for the force constants and sums", "known_error": "In our tests of r²SCAN on insulators without moments, the highest optical frequency at Γ, without any longitudinal shift, was typically 1.3% from the measured one (91 crystals) and the entropy at 298 K 1.2% (62), with nine in ten within about 6 and 4%, but one soft polar mode was 30% too low."}, "notes": ["The force constants are from frozen waves at 4 distinct wavevectors, on a superlattice that is at least 10 Å across.", "The LO–TO splitting is from Born charges and ε∞ found by perturbation theory with r²SCAN.", "The optical frequencies at Γ are without the shift of the longitudinal modes.", "The sums over the modes are given whether or not the crystal survives to each temperature, and leave out anharmonicity and thermal expansion.", "An instability between the calculated wavevectors could be missed, as could a weak one to a uniform strain.", "The Debye temperature is that of a Debye spectrum with the same mean frequency, and can lie far from the usual one, which rests on the sound waves.", "The dispersion's lines are in the reciprocal axes of the conventional cell, and run from Γ up to the wave that doubles the primitive cell. A point with * is interpolated, which is least sure for the lowest branches, and can make a real mode imaginary. At ζ = 0 the longitudinal modes have their shift for that direction.", "Wavevectors q are in the reciprocal axes of the conventional cell.", "The remaining notes are on the crystal's structure and ground state.", "The gap in r²SCAN is typically 20 to 30% too narrow, by our tests."], "structure": {"cell": {"a": 5.418, "c": 14.408}, "sites": [["Sc", "6c", 0, 0, 0.1455], ["In", "6c", 0, 0, 0.3579], ["O", "18f", 0.0082, 0.3029, 0.7519]], "relaxed_in": "r²SCAN", "starting_structure": "a calculated one from the Open Quantum Materials Database"}, "values": {"has_imaginary_modes": false, "highest_frequency_cm-1": 672, "optical_frequencies_at_gamma_cm-1": [143, 195, 195, 216, 216, 241, 255, 271, 271, 311, 311, 320, 320, 341, 374, 408, 408, 409, 409, 478, 481, 485, 485, 560, 560, 570, 632], "highest_longitudinal_frequency_at_gamma_cm-1": 672, "frequencies_at_zone_boundary_cm-1": {"q = (0, 1/2, 1)": [101, 118, 123, 146, 147, 169, 179, 210, 237, 257, 276, 282, 304, 308, 342, 349, 354, 370, 402, 418, 428, 455, 473, 487, 492, 520, 568, 604, 614, 640], "q = (1/2, 0, 1/2)": [106, 108, 114, 119, 161, 162, 217, 227, 250, 259, 275, 282, 286, 305, 317, 347, 364, 375, 396, 404, 429, 436, 460, 473, 499, 506, 590, 607, 631, 648], "q = (0, 0, 3/2)": [110, 110, 123, 137, 137, 158, 225, 225, 230, 259, 293, 293, 317, 317, 337, 337, 356, 383, 383, 395, 416, 416, 511, 511, 519, 537, 537, 557, 635, 660]}, "dispersion_cm-1": {"(ζ, 0, 0)": {"ζ = 0": [0, 0, 0, 143, 195, 195, 216, 217, 241, 255, 271, 271, 311, 320, 320, 341, 346, 374, 408, 408, 409, 478, 478, 481, 485, 560, 560, 570, 632, 672], "ζ = 3/4*": [89, 103, 119, 137, 171, 178, 194, 207, 245, 262, 280, 291, 297, 316, 328, 344, 360, 369, 389, 417, 429, 446, 473, 489, 502, 518, 569, 583, 634, 649], "ζ = 3/2": [101, 118, 123, 146, 147, 169, 179, 210, 237, 257, 276, 282, 304, 308, 342, 349, 354, 370, 402, 418, 428, 455, 473, 487, 492, 520, 568, 604, 614, 640]}, "(ζ, ζ, 0)": {"ζ = 0": [0, 0, 0, 143, 195, 195, 216, 217, 241, 255, 271, 271, 311, 320, 320, 341, 346, 374, 408, 408, 409, 478, 478, 481, 485, 560, 560, 570, 632, 672], "ζ = 1/3*": [99, 115, 117, 140, 141, 170, 182, 223, 240, 269, 272, 290, 306, 312, 318, 338, 363, 382, 398, 409, 421, 446, 466, 469, 496, 508, 595, 605, 627, 635], "ζ = 1/2": [101, 118, 123, 146, 147, 169, 179, 210, 237, 257, 276, 282, 304, 308, 342, 349, 354, 370, 402, 418, 428, 455, 473, 487, 492, 520, 568, 604, 614, 640]}, "(0, 0, ζ)": {"ζ = 0": [0, 0, 0, 143, 195, 195, 216, 216, 241, 271, 271, 309, 311, 311, 320, 320, 374, 399, 408, 408, 409, 409, 481, 485, 485, 560, 560, 569, 632, 663], "ζ = 3/4*": [67, 67, 108, 138, 170, 170, 221, 221, 229, 282, 282, 287, 312, 312, 330, 330, 365, 392, 392, 397, 418, 418, 494, 494, 501, 551, 551, 563, 634, 661], "ζ = 3/2": [110, 110, 123, 137, 137, 158, 225, 225, 230, 259, 293, 293, 317, 317, 337, 337, 356, 383, 383, 395, 416, 416, 511, 511, 519, 537, 537, 557, 635, 660]}}, "density_of_states": {"bin_width_cm-1": 40, "percent_of_modes": [0, 1, 7, 7, 7, 5, 9, 10, 8, 8, 7, 8, 8, 1, 5, 6, 3]}, "mean_frequency_cm-1": 345, "mean_frequency_by_element_cm-1": {"Sc": 286, "In": 173, "O": 423}, "debye_temperature_of_the_mean_frequency_K": 663, "widest_gap_cm-1": 0, "zero_point_energy_meV_per_atom": 64.2, "vibrational_free_energy_meV_per_atom": {"50 K": 64, "100 K": 63, "200 K": 55, "298 K": 40, "600 K": -44, "1000 K": -211}, "vibrational_entropy_J_per_K_mol_atoms": {"50 K": 0.8, "100 K": 3.8, "200 K": 11.6, "298 K": 18.6, "600 K": 33.7, "1000 K": 46.0}, "isochoric_heat_capacity_J_per_K_mol_atoms": {"50 K": 2.2, "100 K": 7.1, "200 K": 15.4, "298 K": 19.5, "600 K": 23.3, "1000 K": 24.3}, "isochoric_specific_heat_at_298_K_J_per_g_K": 0.469, "mean_on_site_force_constant_N_per_m": {"Sc": 251, "In": 262, "O": 185}, "rms_displacement_along_one_axis_at_298_K_Å": {"Sc": 0.065, "In": 0.063, "O": 0.074}, "rms_displacement_along_one_axis_at_0_K_Å": {"Sc": 0.04, "In": 0.032, "O": 0.054}, "rms_displacement_by_axis_at_298_K_Å": {"Sc": {"c": 0.067, "perpendicular to c": 0.063}, "In": {"c": 0.066, "perpendicular to c": 0.061}, "O": {"c": 0.078, "perpendicular to c": 0.072}}}, "ground_state": {"method": "r²SCAN", "program": "dft", "energy_above_hull_meV_per_atom": 37, "magnetic_order": "none"}, "notes_on_the_results": {"notes": ["The zone's boundary is listed only where a wave doubles the cell. The softest mode there has 81% of its kinetic energy on In and 13% on O. In moves furthest.", "The spectrum has no gap wider than 6 cm⁻¹."]}, "run_times": {"this_property": ["r²SCAN single point, 11 runs (10 atoms, 128 k-points): 8 to 19 s each on 4 vCPUs (AMD EPYC), summing to 2.9 min.", "r²SCAN single point, 37 runs (20 atoms, 64 k-points): 9 to 16 s each on 16 vCPUs (AMD EPYC), summing to 7.5 min.", "r²SCAN DFPT permittivity and Born charges with their ground state (10 atoms, 98 k-points, further k-points of its own for the field's response): 8 s on 16 vCPUs (AMD EPYC).", "phonopy, phonon spectrum and thermal properties from given force constants (10 atoms): 6 s on 4 vCPUs (AMD EPYC).", "phonopy, phonon density of states from given force constants (10 atoms): 3 s on 4 vCPUs (AMD EPYC).", "phonopy, phonon dispersion from given force constants (10 atoms): 2 s on 4 vCPUs (AMD EPYC).", "Together these used 2.2 vCPU-hours."]}}